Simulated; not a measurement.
{"formula": "In3Sn4Bi", "space_group": "Pmn2_1", "property": "Bader charges", "method": {"name": "r²SCAN, with Bader's analysis of the density", "program": "our DFT code", "known_error": "In our tests on over 100 crystals, our DFT code's and VASP's mean charges of an element differed by 0.01 e in the median, and by about 0.3 e at most, in perchlorates, where our DFT code's match a calculation with all the electrons."}, "notes": ["Sites are numbered by element in the order of the structure's list, and are given only where an element's atoms differ by 0.05 e or more.", "A Bader charge is not an oxidation state: in a salt it's usually smaller, and in an alloy it also counts how the atoms share the space.", "Our own script averages the atoms' charges, and gives any maximum of the density on a bond between two like atoms of a non-metal or metalloid to those atoms.", "Electrons between the atoms, as in an electride, count as an atom's unless the density has a maximum there.", "The values leave out spin–orbit coupling.", "The remaining notes are on the crystal's structure and ground state.", "r²SCAN puts grey tin, the reference for Sn, about 0.1 eV per atom too far below white tin, the metal (against the real difference in Mehl et al., arXiv:2010.07168). So a metal's formation energy can be about 0.1 eV too high for each Sn atom, as our fit to measured intermetallics also finds, with a wide scatter. That changes its energy above the hull only where elemental Sn is a competing phase."], "caution": "The crystal's structure or ground state is in some doubt; see the notes after the results.", "values": {"mean_charges_e": {"In": 0.15, "Sn": -0.05, "Bi": -0.27}, "charges_of_unlike_sites_e": {"Sn1": -0.15, "Sn2": -0.02, "Sn3": -0.01}, "mean_basin_volumes_Å3": {"In": 26.6, "Sn": 29.0, "Bi": 33.0}}, "structure": {"cell": {"a": 8.468, "b": 6.275, "c": 8.612}, "sites": [["In", "2a", 0, -0.2362, 0], ["In", "4b", 0.2271, 0.9797, 0.3028], ["Sn", "2a", 0, -0.0012, 0.5755], ["Sn", "2a", 0, 0.4965, 0.5744], ["Sn", "4b", 0.2344, 0.4908, 0.3087], ["Bi", "2a", 0, 0.2671, 0.0814]], "relaxed_in": "r²SCAN", "starting_structure": "a calculated one from the Alexandria database"}, "ground_state": {"method": "r²SCAN", "program": "our DFT code", "energy_above_hull_meV_per_atom": 108, "magnetic_order": "none"}, "notes_on_the_results": {"notes": ["The remaining notes are on the crystal's structure and ground state.", "The crystal's relaxation moved far from the starting structure."]}, "run_times": {"this_property": ["Our DFT code, r²SCAN single point with Bader charges (16 atoms, 200 k-points): 16 s on 16 vCPUs (AMD EPYC)."]}}